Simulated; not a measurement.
{"formula": "KYTe2", "space_group": "R-3m", "property": "infrared spectrum", "method": {"name": "r²SCAN+rVV10, from the harmonic vibrations at Γ and the Born charges, with the response to a field in r²SCAN", "program": "dft", "known_error": "In our tests of r²SCAN on 200 measured infrared and Raman lines of 41 crystals, half of the frequencies were within 1.6% and nine in ten within 7%, soft ones worst, but no intensity was compared with a measurement."}, "notes": ["By symmetry, the optical modes are A1g + Eg, seen in Raman spectra alone; and 2A2u + 2Eu, seen in infrared spectra alone.", "Only a few kinds of bond are examined in naming a mode's motion, so it may also stretch others.", "The lines are at their harmonic, transverse frequencies. Stability away from Γ wasn't calculated. Intensities are areas, averaged over directions and for a mole of the formula as it's written. A relative one has the largest as 100, and is null where symmetry forbids the line. Brackets give the direction of the field that is absorbed. Only the main shares of the kinetic energy are given.", "The values leave out spin–orbit coupling.", "The remaining notes are on the crystal's structure and ground state.", "The gap in r²SCAN+rVV10 is typically 20 to 30% too narrow, by our tests.", "With spin–orbit coupling a gap in r²SCAN+rVV10 is usually too narrow, so it needn't be nearer the real one than the gap without."], "structure": {"cell": {"a": 4.464, "c": 24.301}, "sites": [["K", "3a", 0, 0, 0], ["Y", "3b", 0, 0, 0.5], ["Te", "6c", 0, 0, 0.2373]], "relaxed_in": "r²SCAN+rVV10", "starting_structure": "a calculated one from the Materials Project"}, "values": {"infrared_active_lines": 4, "strongest_line_cm-1": 131, "its_intensity_km_per_mol": 653, "total_intensity_km_per_mol": 805, "highest_polar_longitudinal_frequency_cm-1": 197, "lines": [{"frequency_cm-1": 94, "symmetry": "Eg", "relative_intensity": null, "raman_active": true, "kinetic_energy": "Te 100%"}, {"frequency_cm-1": 101, "symmetry": "Eu (⊥ c)", "relative_intensity": 0, "raman_active": false, "kinetic_energy": "K 82%, Y 16%"}, {"frequency_cm-1": 120, "symmetry": "A1g", "relative_intensity": null, "raman_active": true, "kinetic_energy": "Te 100%"}, {"frequency_cm-1": 131, "symmetry": "Eu (⊥ c)", "relative_intensity": 100, "raman_active": false, "kinetic_energy": "Y 61%, Te 32%", "motion": "stretches Y–Te"}, {"frequency_cm-1": 137, "symmetry": "A2u (∥ c)", "relative_intensity": 19, "raman_active": false, "kinetic_energy": "K 84%, Te 16%"}, {"frequency_cm-1": 186, "symmetry": "A2u (∥ c)", "relative_intensity": 5, "raman_active": false, "kinetic_energy": "Y 76%, Te 18%", "motion": "stretches Y–Te"}]}, "ground_state": {"method": "r²SCAN+rVV10", "program": "dft", "energy_above_hull_meV_per_atom": 0, "magnetic_order": "none"}, "notes_on_the_results": {"notes": ["The Born charges, as means over directions and each element's atoms, are 1.25 for K, 3.38 for Y and −2.31 for Te. A line's dipole needn't follow from the mean Born charges, since their principal values run from 0.98 to 1.77 for K, from 1.64 to 4.25 for Y and from −2.62 to −1.71 for Te."]}, "run_times": {"this_property": ["r²SCAN+rVV10 finite-difference Γ-point phonons with their ground state (4 atoms, 108 k-points): 27 s on 4 vCPUs (Intel Xeon 6975P-C).", "r²SCAN DFPT permittivity and Born charges with their ground state (4 atoms, 108 k-points, 500-point k-mesh for the density and further k-points of its own for the field's response): 81 s on 4 vCPUs (AMD EPYC).", "Together these used 7.2 vCPU-minutes."]}}